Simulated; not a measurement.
{"step": "Ni(CH3N(CH3)CH2CHN(CH3)CH3)* → Ni* + CH3N(CH3)CH2CHN(CH3)CH3*", "face": "NiAl(110)", "about": "Part of a network of reactions for the thermal atomic layer deposition of NiAl on itself. The slab was cut from the crystal at rev-vdW-DF2's lattice (a = 2.881 Å), and is 6.2 Å thick, with its lowest 50% of atoms held and Al and Ni outermost. In rev-vdW-DF2 it had the lowest surface energy of 8 endings of 5 low-index faces that aren't polar, each in its smallest cell, at chemical potentials midway between those of the film's equilibria with its two neighbouring solids. In rev-vdW-DF2's tests of this slab with Cl, CO and an adatom, a finer k-mesh than the energies' moved an energy of adsorption by up to 0.02 eV (1.2%), a wider cell (where the site was the same) by 0.01 eV (1.1%), and more held layers by 0.04 eV (2.9%), where the percentages are of those energies' mean size.", "method": "Plane-wave PAW DFT in our DFT code. rev-vdW-DF2 made the structures and vibrations, from starts that learned potentials proposed, and r²SCAN+rVV10, optB88-vdW and RPBE are single points on those structures. optB88-vdW is close kin to rev-vdW-DF2, so their agreement shows little, and RPBE has no dispersion, so it binds large fragments too weakly. A star marks what is adsorbed. Each fragment is alone in its cell on a clean face, where a film that grows is crowded and rough. Energies are electronic, with no zero-point energy unless they say so. The slab is Al32Ni32, with its lowest 32 atoms held, in a cell of 0.94 nm² by 25 Å, with a dipole correction. Its k-mesh is 2×2 shifted for structures and 3×3 for energies, which are extrapolated from a Gaussian smearing of 0.2 eV. Each energy had a search for lower electronic states. rev-vdW-DF2's also tested for a magnet, and the other methods have spin only where it found one. Wavenumbers are with the slab held still, so by the reduced mass the stretch of a bond to one of its atoms is too low, by up to about half where that atom is much the lighter. Reactants and products are each at their lowest found, and apart, from runs that aren't among those timed here. Atoms count as bonded within 1.22 times the sum of their covalent radii plus 0.1 Å, and hollows of different stacking aren't told apart.", "search": "The learned potential PET-MAD began 32 scans, and refined the lowest, which it also tried at 24 other places. Another learned potential climbed from 32 copies of the lowest tops. DFT tried 3 of the lowest paths, and a lower one may exist. Moves between sites and conformers are taken to be faster than the step. One calculator jumped between all these structures, which is the likely cause of any warning on its trajectory's energy.", "known_errors": ["Against 15 barriers of small molecules on Ru, Rh, Ir and NiAl, derived from measurements (three are those of functionals that match molecular beams, one of them RPBE), the mean absolute error was 0.41 eV (46% of the mean size) in rev-vdW-DF2, 0.50 (55%) in r²SCAN+rVV10, 0.35 (39%) in optB88-vdW and 0.16 (18%) in RPBE. On average rev-vdW-DF2 put the 7 from the gas 0.56 eV (77%) too low, the 5 splittings on the surface 0.29 eV (31%) too low and the 3 recombinations 0.28 eV (22%) too high. In rev-vdW-DF2, 29 differences between them of over 0.2 eV (0.87 on average) were 58% off, and 86% had the right sign. So rev-vdW-DF2 missed our pass mark (0.2 eV and 25%, with differences under 50% off and 85% right in sign). RPBE met it. Trends between faces are barely tested. No measured case had a halogen, a precursor or a large ligand, or was on Mo or a silicide.", "In all 26 whole reactions that were checked against tabulated enthalpies (of metal halides, carbonyls and RuO₄), all four methods put the way from the gaseous precursor to the film too far uphill, by a mean 1.6 to 1.9 eV a molecule (47% to 57% of the mean size). Their spread doesn't show this error, and how it's shared among the steps is unknown.", "A random 162 steps were searched again on PET-MAD alone, about three times as hard and from another seed. In rev-vdW-DF2 its top was over 0.1 eV lower (about 14% of a typical barrier) in 24, and that much higher in 11. Only 10 of the lower ones were converged saddles that lead to the products, and those were at most 0.5 eV lower.", "As a test of the program alone, VASP made r²SCAN+rVV10 single points on the same structures for 1099 steps of smaller fragments without spin. Its barriers differed from our DFT code's by a mean 0.004 eV (0.6% of their mean size), and by at most 0.03."], "outcome": "The top is a saddle that was converged on DFT's forces, with a negative curvature along its mode. DFT relaxations from its two sides gave the structures before and after it. Those could stop at 0.05 eV/Å, so either may be a shelf and no true minimum. It's the highest point of a path of several stages, not all of which DFT followed.", "top_above_the_reactants_eV": {"rev-vdW-DF2": 1.23, "r²SCAN+rVV10": 1.36, "optB88-vdW": 1.21, "RPBE": 1.56, "range": "0.35 eV, 26% of their mean size (0.15 eV without RPBE)"}, "reaction_energy_eV": {"rev-vdW-DF2": 0.43, "r²SCAN+rVV10": 0.54, "optB88-vdW": 0.44, "RPBE": 0.74, "range": "0.31 eV, 58% of their mean size (0.11 eV without RPBE)", "signs": "agree"}, "rates": {"about": "By transition-state theory, at kT/h over the highest in free energy of the top and the two sides, with no tunnelling, diffusion or count of equivalent paths. Where two fragments meet, a constant is per site, and is to be multiplied by both coverages. The adsorbate's atoms vibrate harmonically on a rigid slab, with imaginary modes and those under 50 cm⁻¹ raised to that, which understates the entropy of what is loosely bound.", "°C": [200, 300, 400], "forward": {"rev-vdW-DF2_zero_point_change_to_the_top_eV": -0.06, "rev-vdW-DF2_prefactor_over_the_top_at_300_°C_per_s": "1.3e+12", "log10_rate_constant_per_s": {"rev-vdW-DF2": [-0.3, 1.9, 3.4], "r²SCAN+rVV10": [-1.7, 0.7, 2.4], "optB88-vdW": [-0.2, 2.0, 3.5], "RPBE": [-3.8, -1.0, 0.9], "range": [3.6, 3.0, 2.6], "range_without_RPBE": [1.5, 1.3, 1.1]}}, "backward": {"rev-vdW-DF2_zero_point_change_to_the_top_eV": -0.06, "rev-vdW-DF2_prefactor_over_the_top_at_300_°C_per_s": "7.0e+12", "log10_rate_constant_per_s": {"rev-vdW-DF2": [5.0, 6.4, 7.4], "r²SCAN+rVV10": [4.7, 6.1, 7.2], "optB88-vdW": [5.2, 6.6, 7.5], "RPBE": [4.8, 6.2, 7.2], "range": [0.5, 0.5, 0.3], "range_without_RPBE": [0.5, 0.5, 0.3]}}}, "in_rev-vdW-DF2": {"apart": {"Ni(CH3N(CH3)CH2CHN(CH3)CH3)*": "Ni to 2 Al and 2 Ni; N to 1 Al", "Ni*": "Ni to 2 Al and 2 Ni", "CH3N(CH3)CH2CHN(CH3)CH3*": "N to 1 Al (×2); C to 1 Ni"}, "along_the_path": {"before": {"eV_against_the_top_on_the_structures_mesh": -0.95, "parting_Ni1–N16_Å": 1.98, "bonded": "Ni to 2 Al and 1 Ni; N to 1 Al; C to 1 Ni"}, "top": {"eV_against_the_top_on_the_structures_mesh": 0.0, "parting_Ni1–N16_Å": 2.94, "bonded": "Ni to 2 Al and 1 Ni; N to 1 Al; C to 1 Ni"}, "after": {"eV_against_the_top_on_the_structures_mesh": -0.74, "parting_Ni1–N16_Å": 3.82, "bonded": "Ni to 2 Al and 2 Ni; N to 1 Al (×2); C to 1 Ni"}}, "at_the_top": {"bonds_to_the_slab_Å": {"Ni1–Ni(s)": [2.21], "Ni1–Al(s)": [2.27, 2.46], "N6–Al(s)": [2.12], "C11–Ni(s)": [2.04]}, "own_bonds_Å": {"C2–N6": 1.48, "N6–C7": 1.48, "N6–C11": 1.53, "C11–C13": 1.53, "C13–N16": 1.47, "N16–C17": 1.46, "N16–C21": 1.47}, "bader_charge_e": -1.26, "bader_charges_e": {"Ni1": -0.72, "C2": 0.29, "N6": -1.1, "C7": 0.28, "C11": 0.04, "C13": 0.32, "N16": -0.99, "C17": 0.32, "C21": 0.3}, "work_function_eV": {"clean": 4.89, "with_it": 3.19}, "d_band_centre_of_the_bonded_atoms_when_clean_eV": -1.53, "largest_move_of_a_slab_atom_Å": 0.28, "wavenumbers_cm-1": "48 71 78 88 119 136 142 147 190 206 215 221 245 248 284 303 312 329 416 429 441 483 510 548 765 831 901 925 984 1000 1015 1029 1067 1068 1094 1111 1138 1161 1197 1215 1227 1258 1303 1335 1372 1378 1384 1390 1401 1410 1414 1422 1426 1432 1437 1438 1444 2751 2781 2790 2842 2865 2867 2890 2903 2960 2968 2981 2998 3005 3006 3013", "structure_Å": "Ni1 0.00 0.00 1.59; C2 4.93 -3.05 3.05; H3 4.96 -4.04 2.56; H4 4.46 -3.14 4.04; H5 5.97 -2.70 3.17; N6 4.20 -2.10 2.20; C7 4.27 -0.75 2.81; H8 3.89 -0.76 3.84; H9 3.71 -0.03 2.19; H10 5.32 -0.43 2.82; C11 2.77 -2.57 1.91; H12 2.83 -3.65 2.11; C13 1.75 -2.04 2.92; H14 1.62 -0.94 2.78; H15 2.11 -2.19 3.97; N16 0.42 -2.66 2.79; C17 -0.54 -1.97 3.65; H18 -1.55 -2.37 3.46; H19 -0.30 -2.08 4.73; H20 -0.57 -0.88 3.41; C21 0.44 -4.08 3.13; H22 0.84 -4.25 4.15; H23 1.04 -4.64 2.40; H24 -0.58 -4.48 3.07; Al(s) -0.20 -2.07 0.27; Al(s) 1.55 0.28 -0.05; Ni(s) -1.17 0.36 -0.25; Al(s) 4.81 -2.06 0.17; Ni(s) 2.28 -2.16 -0.03"}}, "doubts": ["Some of these results are doubtful; see the notes after them."], "notes_on_the_results": {"doubts": ["On a rigid slab the saddle has no imaginary mode, so its lowest one is left out of the rates."]}, "run_times": ["a search for a fragment's poses with the learned potential PET-MAD (88 atoms): 729 s on 16 vCPUs (AMD EPYC).", "a search for a step's saddles with the learned potential PET-MAD (88 atoms): 2,126 s on 16 vCPUs (AMD EPYC).", "rev-vdW-DF2 search for a saddle and its ends in our DFT code, with the learned potential PET-MAD choosing the steps, 2 runs (88 atoms): 763 to 1,701 s each on 16 vCPUs (AMD EPYC, Intel Xeon).", "rev-vdW-DF2 relaxation of a slab in our DFT code (64 atoms): 23 s on 16 vCPUs (AMD EPYC).", "rev-vdW-DF2 single point on a slab in our DFT code, with a search for lower electronic states, 3 runs (64 to 88 atoms): 12 to 181 s each on 16 vCPUs (AMD EPYC).", "r²SCAN+rVV10 single point on a slab in our DFT code, with a search for lower electronic states, 2 runs (64 to 88 atoms): 68 to 104 s each on 16 vCPUs (AMD EPYC).", "optB88-vdW single point on a slab in our DFT code, with a search for lower electronic states, 2 runs (64 to 88 atoms): 25 to 47 s each on 16 vCPUs (AMD EPYC).", "RPBE single point on a slab in our DFT code, with a search for lower electronic states, 2 runs (64 to 88 atoms): 17 to 25 s each on 16 vCPUs (AMD EPYC).", "searches for saddles and their ends with a learned potential, and not DFT (88 atoms): 22 s on one shared H100.", "rev-vdW-DF2 force constants of an adsorbate by finite differences in our DFT code, 4 runs (88 atoms): 341 to 848 s each on 16 vCPUs (AMD EPYC, Intel Xeon)."]}